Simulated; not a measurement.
{"step": "OH* → H* + O*", "face": "Ru(10-11)", "about": "Part of a network of reactions for the thermal atomic layer deposition of Ru on itself. The slab was cut from the crystal at rev-vdW-DF2's lattice (a = 2.711, c = 4.276 Å), and is 6.5 Å thick, with its lowest 50% of atoms held. In rev-vdW-DF2 its surface energy is 10% above that of the lowest face that was tried, (0001). In rev-vdW-DF2's tests of this slab with Cl, CO and an adatom, a finer k-mesh than the energies' moved an energy of adsorption by up to 0.02 eV (1.0%), a wider cell (where the site was the same) by 0.008 eV (0.4%), and more held layers by 0.09 eV (4.8%), where the percentages are of those energies' mean size.", "method": "Plane-wave PAW DFT in our DFT code. rev-vdW-DF2 made the structures and vibrations, from starts that learned potentials proposed, and r²SCAN+rVV10, optB88-vdW and RPBE are single points on those structures. optB88-vdW is close kin to rev-vdW-DF2, so their agreement shows little, and RPBE has no dispersion, so it binds large fragments too weakly. A star marks what is adsorbed. Each fragment is alone in its cell on a clean face, where a film that grows is crowded and rough. Energies are electronic, with no zero-point energy unless they say so. The slab is Ru56, with its lowest 28 atoms held, in a cell of 0.93 nm² by 22.5 Å, with a dipole correction. Its k-mesh is 2×2 shifted for structures and 3×3 for energies, which are extrapolated from a Gaussian smearing of 0.2 eV. Each energy had a search for lower electronic states. rev-vdW-DF2's also tested for a magnet, and the other methods have spin only where it found one. Wavenumbers are with the slab held still, so by the reduced mass the stretch of a bond to one of its atoms is too low, by up to about half where that atom is much the lighter. Reactants and products are each at their lowest found, and apart, from runs that aren't among those timed here. Atoms count as bonded within 1.22 times the sum of their covalent radii plus 0.1 Å, and hollows of different stacking aren't told apart.", "search": "The learned potential PET-MAD began 18 scans and 40 guesses with the bonds half made, and refined the lowest, which it also tried at 24 other places. Another learned potential climbed from 32 copies of the lowest tops. DFT tried 2 of the lowest paths, and a lower one may exist. Moves between sites and conformers are taken to be faster than the step. One calculator jumped between all these structures, which is the likely cause of any warning on its trajectory's energy.", "known_errors": ["Against 15 barriers of small molecules on Ru, Rh, Ir and NiAl, derived from measurements (three are those of functionals that match molecular beams, one of them RPBE), the mean absolute error was 0.41 eV (46% of the mean size) in rev-vdW-DF2, 0.50 (55%) in r²SCAN+rVV10, 0.35 (39%) in optB88-vdW and 0.16 (18%) in RPBE. On average rev-vdW-DF2 put the 7 from the gas 0.56 eV (77%) too low, the 5 splittings on the surface 0.29 eV (31%) too low and the 3 recombinations 0.28 eV (22%) too high. In rev-vdW-DF2, 29 differences between them of over 0.2 eV (0.87 on average) were 58% off, and 86% had the right sign. So rev-vdW-DF2 missed our pass mark (0.2 eV and 25%, with differences under 50% off and 85% right in sign). RPBE met it. Trends between faces are barely tested. No measured case had a halogen, a precursor or a large ligand, or was on Mo or a silicide.", "A random 162 steps were searched again on PET-MAD alone, about three times as hard and from another seed. In rev-vdW-DF2 its top was over 0.1 eV lower (about 14% of a typical barrier) in 24, and that much higher in 11. Only 10 of the lower ones were converged saddles that lead to the products, and those were at most 0.5 eV lower.", "As a test of the program alone, VASP made r²SCAN+rVV10 single points on the same structures for 1099 steps of smaller fragments without spin. Its barriers differed from our DFT code's by a mean 0.004 eV (0.6% of their mean size), and by at most 0.03."], "outcome": "The top is a saddle that was converged on DFT's forces, with a negative curvature along its mode. DFT relaxations from its two sides gave the structures before and after it. Those could stop at 0.05 eV/Å, so either may be a shelf and no true minimum.", "top_above_the_reactants_eV": {"rev-vdW-DF2": 0.73, "r²SCAN+rVV10": 0.83, "optB88-vdW": 0.77, "RPBE": 0.74, "range": "0.10 eV, 13% of their mean size (0.10 eV without RPBE)"}, "reaction_energy_eV": {"rev-vdW-DF2": -0.59, "r²SCAN+rVV10": -0.61, "optB88-vdW": -0.55, "RPBE": -0.6, "range": "0.06 eV, 10% of their mean size (0.06 eV without RPBE)", "signs": "agree"}, "rates": {"about": "By transition-state theory, at kT/h over the highest in free energy of the top and the two sides, with no tunnelling, diffusion or count of equivalent paths. Where two fragments meet, a constant is per site, and is to be multiplied by both coverages. The adsorbate's atoms vibrate harmonically on a rigid slab, with imaginary modes and those under 50 cm⁻¹ raised to that, which understates the entropy of what is loosely bound.", "°C": [200, 300, 400], "forward": {"rev-vdW-DF2_zero_point_change_to_the_top_eV": -0.18, "rev-vdW-DF2_prefactor_over_the_top_at_300_°C_per_s": "5.8e+12", "log10_rate_constant_per_s": {"rev-vdW-DF2": [6.9, 7.9, 8.7], "r²SCAN+rVV10": [5.8, 7.1, 8.0], "optB88-vdW": [6.4, 7.6, 8.4], "RPBE": [6.8, 7.8, 8.6], "range": [1.1, 0.8, 0.7], "range_without_RPBE": [1.1, 0.8, 0.7]}}, "backward": {"rev-vdW-DF2_zero_point_change_to_the_top_eV": -0.08, "rev-vdW-DF2_prefactor_over_the_top_at_300_°C_per_s": "1.3e+13", "log10_rate_constant_per_s": {"rev-vdW-DF2": [-0.3, 2.1, 3.8], "r²SCAN+rVV10": [-1.4, 1.2, 3.0], "optB88-vdW": [-0.2, 2.1, 3.8], "RPBE": [-0.4, 2.0, 3.7], "range": [1.2, 0.9, 0.8], "range_without_RPBE": [1.2, 0.9, 0.8]}}}, "in_rev-vdW-DF2": {"apart": {"OH*": "O to 3 Ru", "H*": "H to 3 Ru", "O*": "O to 3 Ru"}, "along_the_path": {"before": {"eV_against_the_top_on_the_structures_mesh": -0.59, "parting_O1–H2_Å": 0.98, "bonded": "O to 2 Ru"}, "top": {"eV_against_the_top_on_the_structures_mesh": 0.0, "parting_O1–H2_Å": 1.35, "bonded": "O to 2 Ru; H to 2 Ru"}, "after": {"eV_against_the_top_on_the_structures_mesh": -1.28, "parting_O1–H2_Å": 4.1, "bonded": "O to 3 Ru; H to 3 Ru"}}, "at_the_top": {"bonds_to_the_slab_Å": {"O1–Ru(s)": [1.98, 1.98], "H2–Ru(s)": [2.0, 2.0]}, "bader_charge_e": -0.7, "bader_charges_e": {"O1": -0.84, "H2": 0.14}, "work_function_eV": {"clean": 5.2, "with_it": 5.34}, "d_band_centre_of_the_bonded_atoms_when_clean_eV": -1.38, "largest_move_of_a_slab_atom_Å": 0.11, "wavenumbers_cm-1": "1349i 245 340 508 655 857", "structure_Å": "O1 0.00 0.00 1.32; H2 1.29 0.00 0.92; Ru(s) -0.54 1.44 0.07; Ru(s) -0.54 -1.44 0.07; Ru(s) 2.15 1.36 -0.27; Ru(s) 2.15 -1.36 -0.27"}}, "run_times": ["a search for a fragment's poses with the learned potential PET-MAD (58 atoms): 64 s on 16 vCPUs (AMD EPYC).", "a search for a step's saddles with the learned potential PET-MAD (58 atoms): 429 s on 16 vCPUs (AMD EPYC).", "rev-vdW-DF2 search for a saddle and its ends in our DFT code, with the learned potential PET-MAD choosing the steps (58 atoms): 404 s on 16 vCPUs (Intel Xeon).", "rev-vdW-DF2 relaxation of a slab in our DFT code (56 atoms): 27 s on 16 vCPUs (AMD EPYC).", "rev-vdW-DF2 single point on a slab in our DFT code, with a search for lower electronic states, 3 runs (56 to 58 atoms): 19 to 320 s each on 16 vCPUs (AMD EPYC, Intel Xeon).", "r²SCAN+rVV10 single point on a slab in our DFT code, with a search for lower electronic states, 2 runs (56 to 58 atoms): 114 to 134 s each on 16 vCPUs (AMD EPYC).", "optB88-vdW single point on a slab in our DFT code, with a search for lower electronic states, 2 runs (56 to 58 atoms): 29 to 45 s each on 16 vCPUs (AMD EPYC).", "RPBE single point on a slab in our DFT code, with a search for lower electronic states, 2 runs (56 to 58 atoms): 34 to 65 s each on 16 vCPUs (AMD EPYC, Intel Xeon).", "searches for saddles and their ends with a learned potential, and not DFT (58 atoms): 12 s on one shared H100.", "rev-vdW-DF2 force constants of an adsorbate by finite differences in our DFT code (58 atoms): 106 s on 16 vCPUs (AMD EPYC)."]}